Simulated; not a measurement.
{"material": "amorphous C₅₆H₄₄ at 1.587 g/cm³", "nominal_atomic_percent": {"C": 56.0, "H": 44.0}, "how_its_cells_were_made": "Learned potentials (NEPs) cooled 6 melts of about 146 atoms (starting temperature 4000 K) at 8.8 to 35 K/ps, at the stated density. Of several coolings of each, the amorphous one of lowest energy was annealed by the learned potential PET-MAD. The amorphous ones were 6 from NEP89. VASP, in r²SCAN+rVV10 without spin, then relaxed each glass's atoms at 0 K. Springs hindered gas molecules from forming while it was hot. The density is an input. So fast a quench leaves far more dangling bonds than a real film has, and the composition may really crystallise or unmix.", "remarks": ["Some of these results are doubtful; see the notes after them."], "cells": 6, "density": {"method": "It's an input.", "g_per_cm3": 1.59}, "pressure": {"method": "The static pressure at that density, in r²SCAN+rVV10 by our DFT code.", "known_error": "It was within 1.5 GPa of VASP's in 19 films. It depends on the quench, and isn't a prediction of a deposited film's stress.", "gpa": 3.0}, "thermal_conductivity": {"method": "Calculated by the harmonic theory of Allen and Feldman, in r²SCAN+rVV10 without spin, by our plane-wave PAW DFT code. That relaxed each cell's atoms again at its volume, to 0.003 eV/Å, and found its force constants by perturbation theory, at 500 eV and the k-point (¼, ¼, ¼). They were interpolated to 4×4×4 wavevectors, with the long-ranged forces of the Born charges. Those forces are left out in cells 1, 3, 4 and 6, where the filled and empty levels at that k-point, which may be a defect's, lie within 0.5 eV, and the levels there are smeared by 0.05 eV. A mode's diffusivity sums its couplings to the others by the heat flux, and we gave that sum's delta function a Gaussian's standard deviation of 2.4 to 2.5 meV, which is four spacings of the lower half of the modes. The modes have Bose–Einstein statistics, and the structure is frozen at every temperature. Anharmonicity, the long free paths of sound waves, any electrons' heat and a film's interfaces are left out.", "known_error": "It failed its check, and can read far too low. For 17 films of silicon nitride, silicon and carbon at room temperature, it gave a median 0.7 of the measured value, and 0.4 to 1.0 for eight in ten. It told them apart no better than one constant does. Hydrogenated silicon came out at a third of the measured value, and a bulk diamond-like carbon at under a tenth. Three carbon films read 0.8 to 1.5 at room temperature, and 0.4 to 0.9 at 100 K.", "numerical_tests": "In tests on ten networks' cells, more k-points moved the value at 300 K by 1% or less, and the Born charges' forces by up to 3%. Twice the atoms raised silicon's by 11%. VASP's force constants, with our own sum, agreed within about 1% in one cell.", "cautions": ["Some of these results are doubtful; see the notes after them."], "at_300_k_w_per_m_k": 0.759, "its_standard_error_over_the_cells": 0.02, "by_cell_at_300_k_w_per_m_k": {"1": 0.82, "2": 0.759, "3": 0.718, "4": 0.691, "5": 0.814, "6": 0.75}, "thermal_diffusivity_at_300_k_mm2_per_s": 0.444, "by_temperature_w_per_m_k": {"100 K": 0.324, "150 K": 0.469, "200 K": 0.586, "250 K": 0.68, "300 K": 0.759, "400 K": 0.877, "500 K": 0.959, "600 K": 1.02}, "notes_on_the_results": {"cautions": ["In cell 1, some interpolated modes away from Γ are imaginary, and are left out.", "In cells 3 and 4, halving or doubling the Gaussian changes the value at 300 K by 10 to 11%."]}}, "minimum_thermal_conductivity": {"method": "Cahill and Pohl's formula, for comparison, with the speeds of sound from Voigt's averages of VASP's r²SCAN+rVV10 elastic constants. For those a learned potential proposed how the ions follow a strain.", "known_error": "For 17 films, the value at 300 K was a median 0.75 of the measured one, and 0.55 to 1.5 for eight in ten. It told them apart no better than one constant does.", "longitudinal_and_transverse_speeds_km_per_s": [7.36, 3.88], "at_300_k_w_per_m_k": 1.6, "at_high_temperature_w_per_m_k": 2.2}, "thermodynamics": {"method": "Our harmonic sums over the same r²SCAN+rVV10 modes of our DFT code, at constant volume.", "known_error": "They weren't checked against measurements. They leave out anharmonicity, expansion, the glass transition and the configurational entropy.", "heat_capacity_j_per_g_k": {"100 K": 0.3, "150 K": 0.493, "200 K": 0.686, "250 K": 0.881, "300 K": 1.08, "400 K": 1.45, "500 K": 1.76, "600 K": 2.02}, "vibrational_entropy_at_300_k_j_per_k_and_mole_of_atoms": 6.21, "zero_point_energy_mev_per_atom": 227.0}, "vibrations": {"method": "Our sums over the same harmonic r²SCAN+rVV10 modes and Allen–Feldman diffusivities of our DFT code, with the cells pooled. A participation ratio is 1 where all atoms share a mode's energy equally.", "known_error": "They weren't checked against measurements. In four cells of various glasses, VASP's wavenumbers agreed within about 5 cm⁻¹ (root mean square). So small a cell describes the lowest band poorly, and overstates a localised mode's participation ratio.", "columns": ["per cent of the modes", "their mean diffusivity in mm²/s", "per cent of the conductivity at 300 K", "their mean participation ratio at Γ", "per cent of the infrared intensity at Γ, by the Born charges of cells 2 and 5"], "by_wavenumber_per_cm": {"0 to 200": [7.0, 0.766, 38.1, 0.28, 0.5], "200 to 400": [10.3, 0.5, 31.8, 0.32, 1.8], "400 to 600": [9.0, 0.391, 16.2, 0.33, 4.8], "600 to 800": [8.8, 0.288, 7.9, 0.28, 8.9], "800 to 1000": [11.2, 0.169, 3.6, 0.21, 15.3], "1000 to 1200": [10.4, 0.122, 1.4, 0.2, 9.4], "1200 to 1400": [14.4, 0.097, 0.8, 0.17, 19.8], "1400 to 1600": [11.0, 0.054, 0.2, 0.11, 23.0], "1600 to 1800": [3.2, 0.03, 0.0, 0.06, 3.9], "2800 to 3000": [1.5, 0.002, 0.0, 0.01, 2.7], "3000 to 3200": [11.0, 0.004, 0.0, 0.02, 8.4], "3200 to 3400": [2.1, 0.002, 0.0, 0.01, 1.5]}}, "notes_on_the_results": {"remarks": ["The cells together hold free molecules, which a real film might lose: 1 C3H6, 1 CH4."]}, "run_times": ["r²SCAN+rVV10 relaxation, perturbation theory and Allen–Feldman sums in our DFT code, 4 runs (145 to 146 atoms): 699 to 791 s each on 16 vCPUs (AMD EPYC).", "r²SCAN+rVV10 relaxation, perturbation theory with a field and Allen–Feldman sums in our DFT code, 2 runs (145 to 146 atoms): 832 to 859 s each on 16 vCPUs (AMD EPYC)."]}